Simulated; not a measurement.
{"formula": "TaNb3V", "space_group": "C2/m", "property": "Bader charges", "method": {"name": "r²SCAN, with Bader's analysis of the density", "program": "our DFT code", "known_error": "In our tests on over 100 crystals, our DFT code's and VASP's mean charges of an element differed by 0.01 e in the median, and by about 0.3 e at most, in perchlorates, where our DFT code's match a calculation with all the electrons."}, "notes": ["Sites are numbered by element in the order of the structure's list, and are given only where an element's atoms differ by 0.05 e or more.", "A Bader charge is not an oxidation state: in a salt it's usually smaller, and in an alloy it also counts how the atoms share the space.", "Our own script averages the atoms' charges, and gives any maximum of the density on a bond between two like atoms of a non-metal or metalloid to those atoms.", "Electrons between the atoms, as in an electride, count as an atom's unless the density has a maximum there.", "The values leave out spin–orbit coupling.", "The remaining notes are on the crystal's structure and ground state.", "r²SCAN can give a metal moments that are too large, or that the real one lacks, and can choose the wrong order."], "structure": {"cell": {"a": 9.701, "b": 4.652, "c": 8.019, "beta": 106.32}, "sites": [["Ta", "4i", 0.1525, 0, 0.05], ["Nb", "4i", 0.0545, 0, 0.355], ["Nb", "4i", 0.2489, 0, 0.7405], ["Nb", "4i", 0.4517, 0, 0.1535], ["V", "4i", 0.3498, 0, 0.4482]], "relaxed_in": "r²SCAN", "starting_structure": "a calculated one from the Alexandria database"}, "values": {"mean_charges_e": {"Ta": -0.14, "Nb": -0.02, "V": 0.19}, "charges_of_unlike_sites_e": {"Nb1": -0.06, "Nb2": -0.02, "Nb3": 0.03}, "mean_basin_volumes_Å3": {"Ta": 18.8, "Nb": 18.0, "V": 14.1}}, "ground_state": {"method": "r²SCAN", "program": "our DFT code", "energy_above_hull_meV_per_atom": 66, "magnetic_order": "antiferromagnetic"}, "run_times": {"this_property": ["Our DFT code, r²SCAN single point with Bader charges (10 atoms, 576 k-points, spin-polarised): 82 s on 16 vCPUs (AMD EPYC)."]}}